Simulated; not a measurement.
{"material": "amorphous Ga₂O₃ on monolayer MoTe₂", "family": "amorphous insulators on monolayer channels", "design": {"channel": "MoTe2", "host": "Ga", "guest": null, "share": 0.2, "nitrogen": 0}, "what": "one periodic stack of amorphous Ga₂O₃ and monolayer MoTe₂, with two interfaces", "formula": "Ga68Mo12H8O106Te24", "method": "A stack is periodic, with one perfect trigonal prismatic sheet of 12 formula units between the two faces of a film of the insulator. The film was melted and quenched alone by the learned potential PET-MAD, with every mass set to 25 u, and four hydrogens on each face, which extra anions balance (two H₂O in an oxide). Restraints kept it within 21 Å, the anions apart, and each hydrogen on an anion near its face. That potential, with D3's dispersion, laid the sheet on the film and set the stack's height. Then r²SCAN+rVV10 relaxed its atoms for up to about eight steps at Γ, and r²SCAN at one other k-point lined up the sheet and the film's middle by the potentials at their atoms. The insulator's edges are medians over 6 cells of the glass alone, which PET-MAD quenched and r²SCAN relaxed. They are from PBE0 with 1/ε∞ of exact exchange, in one snapshot of PET-MAD's zero-point and 300 K vibrations. The sheet is cut from the 2H crystal, as r²SCAN+rVV10 relaxes that. Its edges are the free sheet's in HSE06, each moved as spin–orbit coupling moves r²SCAN's. The code is our DFT code, but for the crystal, the spin–orbit shifts and the glass's ε∞, which are VASP's.", "check_against_measurements": {"summary": "This method failed its check, against 20 barriers for holes by photoemission on MoS₂ and WS₂ of one or more layers. A change of insulator was 1.31 eV off (root mean square), where 0.5 was allowed and predicting no change gives 1.28. The values were 1.0 eV off, and the worst, one each of TiO₂ and ZnO, 2.5 eV. Three changes of channel on silica were 0.95 eV off, against 0.57. Six conduction edges by internal photoemission were from 0.4 eV too low to 1.4 eV too high. These figures are from before hydrogen was tethered to the anions in the melt. The channel's gap, which the barrier for electrons subtracts, is unchecked, as are the density, the permittivity and the bonds.", "properties": {}}, "caveats": ["The barriers rest on the dipoles of the film's faces, which the potential and the assumed amount of hydrogen set, and the standard errors leave that out. The potential feels no long-range field, and nothing keeps a film unpolarised. So a stack's barriers are for the film's middle, between faces whose own can differ by 2 eV. An insulator that is grown on a sheet may meet it quite differently, and its screening of the sheet's gap isn't included.", "A stack has a gap if r²SCAN gives it over 0.3 eV at its one k-point. The others are averaged in, and the mean is unsound if they are the majority.", "By our own rule, a cell is partly crystallised if its cations' strongest Bragg peak is over half a perfect crystal's. Glassy ones have 0.15 to 0.4 of it, and some lie between.", "The hybrid's gaps of these glasses can miss those of real films by about 2 eV either way. Silica's is 9.9 eV against a measured 8.9 (Afanas'ev and Stesmans, 2000).", "The quick quench leaves defects in some films, such as molecules of water, or silicon with under four anions."], "this_stack": {"electron_barrier_ev": -0.43, "hole_barrier_ev": 3.743, "r2scan_gap_at_one_k_point_ev": 0.703}, "mean_of_all_stacks": {"electron_barrier_ev": -0.324, "hole_barrier_ev": 3.636, "percent_with_a_gap": 93.333}, "partly_crystallised": false, "strongest_bragg_peak_of_the_cations": 0.177, "closest_pair_across_without_hydrogen": {"atoms": "Te–O", "angstrom": 3.0}, "hydrogens_on_no_anion": 0, "quench_ps": 15.3, "structure_from_learned_potential": {"lattice_angstrom": [[12.271, 0.0, 0.0], [-6.135, 10.627, 0.0], [0.0, 0.0, 25.087]], "sites_fractional": [["Mo", 0.2033, 0.695, 0.0701], ["Te", 0.867, 0.3599, 0.9996], ["Te", 0.8712, 0.3594, 0.1411], ["Mo", 0.3707, 0.0271, 0.072], ["Te", 0.0355, 0.6929, 0.999], ["Te", 0.0379, 0.694, 0.1431], ["Mo", 0.2025, 0.192, 0.0707], ["Te", 0.8683, 0.8571, 0.9994], ["Te", 0.87, 0.8605, 0.1439], ["Mo", 0.3715, 0.5259, 0.071], ["Te", 0.0343, 0.189, 0.9988], ["Te", 0.0344, 0.1908, 0.1403], ["Mo", 0.5359, 0.8591, 0.0717], ["Te", 0.2049, 0.5266, 0.9987], ["Te", 0.2048, 0.5286, 0.1398], ["Mo", 0.5361, 0.3591, 0.0726], ["Te", 0.204, 0.025, 0.0], ["Te", 0.2024, 0.0267, 0.1427], ["Mo", 0.7035, 0.693, 0.0728], ["Te", 0.3701, 0.358, 0.0003], ["Te", 0.368, 0.3588, 0.1436], ["Mo", 0.8671, 0.0237, 0.0705], ["Te", 0.5383, 0.6931, 0.0], ["Te", 0.5358, 0.6924, 0.144], ["Mo", 0.7013, 0.192, 0.0714], ["Te", 0.3712, 0.8613, 0.9996], ["Te", 0.3692, 0.8597, 0.1432], ["Mo", 0.8705, 0.5276, 0.0718], ["Te", 0.5357, 0.1937, 0.9999], ["Te", 0.5364, 0.1926, 0.1445], ["Mo", 0.0358, 0.8592, 0.0713], ["Te", 0.7033, 0.5263, 0.0011], ["Te", 0.7035, 0.5258, 0.1445], ["Mo", 0.0363, 0.3589, 0.0691], ["Te", 0.7006, 0.0253, 0.9992], ["Te", 0.7025, 0.0255, 0.1435], ["O", 0.6524, 0.8732, 0.6202], ["Ga", 0.8639, 0.2745, 0.6852], ["Ga", 0.9455, 0.3747, 0.2771], ["Ga", 0.0682, 0.4078, 0.5308], ["O", 0.9573, 0.0222, 0.3734], ["O", 0.2661, 0.2948, 0.5975], ["O", 0.2871, 0.7714, 0.4667], ["Ga", 0.6698, 0.0852, 0.4766], ["O", 0.1343, 0.6498, 0.5863], ["O", 0.8427, 0.755, 0.398], ["Ga", 0.5989, 0.677, 0.8233], ["O", 0.0511, 0.3388, 0.2403], ["Ga", 0.8111, 0.3878, 0.4696], ["Ga", 0.1163, 0.159, 0.3925], ["Ga", 0.1122, 0.4221, 0.7479], ["O", 0.3948, 0.8386, 0.7935], ["Ga", 0.9182, 0.7228, 0.5828], ["Ga", 0.5107, 0.2954, 0.8449], ["Ga", 0.1329, 0.901, 0.8462], ["O", 0.5014, 0.7479, 0.3155], ["Ga", 0.4662, 0.5991, 0.6846], ["Ga", 0.8973, 0.2412, 0.8268], ["Ga", 0.2755, 0.485, 0.857], ["Ga", 0.6504, 0.4961, 0.6418], ["O", 0.5488, 0.0056, 0.644], ["Ga", 0.7424, 0.9798, 0.675], ["Ga", 0.3098, 0.3399, 0.7577], ["O", 0.6597, 0.3495, 0.8078], ["Ga", 0.1834, 0.9753, 0.7224], ["O", 0.6247, 0.6314, 0.6593], ["O", 0.6707, 0.8405, 0.8446], ["O", 0.364, 0.4044, 0.5021], ["O", 0.0395, 0.8928, 0.314], ["O", 0.3931, 0.5491, 0.6128], ["O", 0.1926, 0.3147, 0.8819], ["O", 0.112, 0.9112, 0.4289], ["Ga", 0.6573, 0.3477, 0.3025], ["Ga", 0.2564, 0.8935, 0.4353], ["Ga", 0.4792, 0.8413, 0.6127], ["O", 0.1963, 0.5838, 0.8608], ["O", 0.7232, 0.1282, 0.8273], ["Ga", 0.2474, 0.1369, 0.6126], ["O", 0.2022, 0.547, 0.5018], ["Ga", 0.2718, 0.7137, 0.538], ["O", 0.2741, 0.8872, 0.8684], ["O", 0.1552, 0.1843, 0.7686], ["O", 0.8965, 0.99, 0.6953], ["O", 0.2405, 0.1796, 0.3416], ["O", 0.7662, 0.3053, 0.2609], ["Ga", 0.8195, 0.8937, 0.426], ["O", 0.1971, 0.5087, 0.6897], ["Ga", 0.5931, 0.9129, 0.35], ["Ga", 0.1798, 0.0449, 0.2936], ["O", 0.9855, 0.4074, 0.7916], ["Ga", 0.9806, 0.911, 0.6599], ["O", 0.76, 0.2799, 0.7361], ["O", 0.9007, 0.7256, 0.5128], ["O", 0.6921, 0.6047, 0.8403], ["Ga", 0.0178, 0.6962, 0.738], ["Ga", 0.5569, 0.7449, 0.4971], ["O", 0.6959, 0.8504, 0.3749], ["Ga", 0.4384, 0.0451, 0.6749], ["O", 0.1028, 0.2951, 0.4034], ["O", 0.5769, 0.9925, 0.4165], ["O", 0.5362, 0.4055, 0.8982], ["O", 0.8618, 0.5806, 0.7637], ["O", 0.2484, 0.6031, 0.3699], ["O", 0.0966, 0.6647, 0.6852], ["O", 0.4897, 0.0825, 0.7459], ["O", 0.4359, 0.7422, 0.6774], ["O", 0.6811, 0.2717, 0.5948], ["O", 0.3315, 0.8595, 0.5906], ["O", 0.3658, 0.2876, 0.8152], ["Ga", 0.7144, 0.5844, 0.3789], ["Ga", 0.2079, 0.2527, 0.522], ["Ga", 0.2854, 0.6273, 0.44], ["Ga", 0.7604, 0.595, 0.4859], ["O", 0.2429, 0.7424, 0.2714], ["O", 0.8522, 0.8208, 0.6118], ["O", 0.382, 0.065, 0.4156], ["O", 0.7886, 0.8305, 0.2699], ["O", 0.5411, 0.0341, 0.537], ["O", 0.3621, 0.4166, 0.6952], ["O", 0.0309, 0.673, 0.3814], ["O", 0.8025, 0.5187, 0.4297], ["Ga", 0.7384, 0.4223, 0.7432], ["Ga", 0.3777, 0.1929, 0.451], ["O", 0.5094, 0.6649, 0.76], ["O", 0.0532, 0.0758, 0.2606], ["O", 0.2763, 0.9142, 0.6903], ["Ga", 0.4888, 0.8049, 0.7451], ["O", 0.7091, 0.0108, 0.298], ["O", 0.3686, 0.454, 0.367], ["Ga", 0.4049, 0.3308, 0.3413], ["O", 0.6026, 0.6476, 0.5445], ["O", 0.9208, 0.4129, 0.53], ["O", 0.4278, 0.1934, 0.5201], ["O", 0.6632, 0.2381, 0.4762], ["O", 0.2095, 0.1602, 0.4568], ["O", 0.7359, 0.453, 0.5252], ["Ga", 0.6825, 0.7469, 0.6029], ["O", 0.6267, 0.5767, 0.4452], ["Ga", 0.006, 0.808, 0.378], ["O", 0.8344, 0.1355, 0.4408], ["Ga", 0.7319, 0.9822, 0.8077], ["O", 0.499, 0.3143, 0.2906], ["O", 0.4908, 0.9864, 0.3204], ["O", 0.0117, 0.5233, 0.3105], ["O", 0.1445, 0.0654, 0.6727], ["O", 0.1075, 0.7373, 0.8008], ["Ga", 0.3295, 0.9114, 0.2981], ["Ga", 0.7306, 0.1624, 0.3049], ["Ga", 0.4503, 0.4833, 0.4355], ["O", 0.2516, 0.8431, 0.3628], ["O", 0.7073, 0.8769, 0.4827], ["Ga", 0.0112, 0.4825, 0.8617], ["O", 0.8218, 0.5681, 0.6181], ["Ga", 0.1839, 0.7951, 0.6335], ["Ga", 0.1566, 0.671, 0.3382], ["O", 0.0153, 0.8458, 0.7234], ["Ga", 0.1059, 0.9851, 0.4927], ["Ga", 0.6726, 0.114, 0.5903], ["O", 0.9238, 0.4, 0.4163], ["O", 0.5435, 0.4064, 0.5866], ["Ga", 0.9447, 0.2648, 0.3969], ["O", 0.4403, 0.6357, 0.4473], ["O", 0.242, 0.0102, 0.7896], ["O", 0.6174, 0.4015, 0.6993], ["O", 0.6042, 0.5848, 0.3311], ["O", 0.9124, 0.5445, 0.8786], ["Ga", 0.5897, 0.3, 0.5404], ["O", 0.0576, 0.2547, 0.5152], ["Ga", 0.244, 0.4134, 0.6371], ["O", 0.4636, 0.3353, 0.4118], ["O", 0.1269, 0.0361, 0.8773], ["Ga", 0.9047, 0.1039, 0.5012], ["O", 0.3806, 0.1055, 0.6178], ["O", 0.2903, 0.0132, 0.2618], ["Ga", 0.8313, 0.4293, 0.5873], ["O", 0.774, 0.1031, 0.5379], ["O", 0.2469, 0.4391, 0.7868], ["O", 0.6553, 0.9421, 0.74], ["Ga", 0.6307, 0.1862, 0.7891], ["Ga", 0.9981, 0.1227, 0.7391], ["Ga", 0.3841, 0.9959, 0.8083], ["O", 0.899, 0.248, 0.3268], ["O", 0.4477, 0.562, 0.8681], ["Ga", 0.0912, 0.5322, 0.6417], ["Ga", 0.9047, 0.5102, 0.3703], ["O", 0.9169, 0.4221, 0.6497], ["Ga", 0.3863, 0.023, 0.5498], ["Ga", 0.918, 0.9513, 0.3054], ["Ga", 0.245, 0.7423, 0.8321], ["O", 0.1098, 0.4097, 0.6013], ["O", 0.4446, 0.7547, 0.5476], ["O", 0.7941, 0.1342, 0.6453], ["O", 0.7718, 0.5008, 0.3302], ["O", 0.9535, 0.9905, 0.4792], ["Ga", 0.1987, 0.1787, 0.8417], ["O", 0.9079, 0.0995, 0.8028], ["Ga", 0.5206, 0.0873, 0.381], ["O", 0.1418, 0.0843, 0.5543], ["O", 0.2438, 0.9496, 0.508], ["O", 0.0042, 0.2674, 0.7133], ["O", 0.4965, 0.1369, 0.8464], ["O", 0.3021, 0.54, 0.2636], ["Ga", 0.8468, 0.618, 0.8366], ["Ga", 0.3721, 0.5866, 0.3296], ["O", 0.0663, 0.8413, 0.6148], ["Ga", 0.657, 0.7458, 0.3144], ["Ga", 0.4581, 0.4851, 0.5629], ["O", 0.653, 0.227, 0.3521], ["O", 0.9791, 0.3258, 0.8869], ["O", 0.9556, 0.794, 0.8511], ["H", 0.2238, 0.4607, 0.2654], ["H", 0.0664, 0.1606, 0.2604], ["H", 0.0938, 0.3985, 0.212], ["H", 0.2831, 0.695, 0.2596], ["H", 0.9148, 0.8381, 0.8648], ["H", 0.4682, 0.4989, 0.8834], ["H", 0.6109, 0.4822, 0.8849], ["H", 0.1064, 0.2985, 0.8906]]}, "structure_after_r2scan": {"lattice_angstrom": [[12.271, 0.0, 0.0], [-6.135, 10.627, 0.0], [0.0, 0.0, 25.087]], "sites_fractional": [["Mo", 0.2218, 0.6976, 0.0667], ["Te", 0.885, 0.3629, 0.9975], ["Te", 0.8892, 0.3632, 0.1384], ["Mo", 0.39, 0.0292, 0.0688], ["Te", 0.0548, 0.6961, 0.9953], ["Te", 0.0573, 0.6975, 0.1402], ["Mo", 0.2203, 0.1935, 0.0682], ["Te", 0.8863, 0.8596, 0.9965], ["Te", 0.8895, 0.8619, 0.1409], ["Mo", 0.3913, 0.5289, 0.0685], ["Te", 0.0511, 0.1896, 0.9968], ["Te", 0.0526, 0.1924, 0.1379], ["Mo", 0.5543, 0.8604, 0.069], ["Te", 0.2242, 0.5274, 0.9962], ["Te", 0.2217, 0.5299, 0.1366], ["Mo", 0.5548, 0.3609, 0.0696], ["Te", 0.2239, 0.0285, 0.9969], ["Te", 0.2207, 0.0279, 0.1398], ["Mo", 0.7216, 0.6956, 0.0697], ["Te", 0.3875, 0.3596, 0.9985], ["Te", 0.3866, 0.3606, 0.1411], ["Mo", 0.885, 0.025, 0.0682], ["Te", 0.5572, 0.6959, 0.9972], ["Te", 0.5549, 0.6946, 0.1418], ["Mo", 0.7191, 0.1945, 0.0689], ["Te", 0.3911, 0.8639, 0.9963], ["Te", 0.3874, 0.8611, 0.1402], ["Mo", 0.8903, 0.5321, 0.0686], ["Te", 0.5547, 0.1965, 0.9968], ["Te", 0.5543, 0.1944, 0.1418], ["Mo", 0.0549, 0.8614, 0.0677], ["Te", 0.7218, 0.5292, 0.9982], ["Te", 0.7225, 0.5288, 0.1414], ["Mo", 0.0533, 0.3596, 0.0664], ["Te", 0.7193, 0.0278, 0.9968], ["Te", 0.7207, 0.0279, 0.1409], ["O", 0.6493, 0.8736, 0.6205], ["Ga", 0.861, 0.2751, 0.6862], ["Ga", 0.9457, 0.3744, 0.2756], ["Ga", 0.0648, 0.4065, 0.5314], ["O", 0.9524, 0.0214, 0.375], ["O", 0.2627, 0.2952, 0.598], ["O", 0.2825, 0.7702, 0.4674], ["Ga", 0.6665, 0.0863, 0.4775], ["O", 0.1309, 0.6494, 0.5869], ["O", 0.8394, 0.7528, 0.3999], ["Ga", 0.591, 0.6754, 0.8236], ["O", 0.0583, 0.3423, 0.2427], ["Ga", 0.809, 0.3883, 0.4699], ["Ga", 0.1129, 0.1576, 0.3928], ["Ga", 0.1081, 0.4226, 0.7496], ["O", 0.3903, 0.8387, 0.7931], ["Ga", 0.9142, 0.7221, 0.5836], ["Ga", 0.5082, 0.296, 0.8459], ["Ga", 0.1283, 0.8998, 0.8472], ["O", 0.4972, 0.7466, 0.3178], ["Ga", 0.4617, 0.5988, 0.685], ["Ga", 0.8939, 0.2398, 0.8279], ["Ga", 0.2684, 0.4838, 0.8607], ["Ga", 0.6456, 0.4959, 0.6423], ["O", 0.5445, 0.0054, 0.6444], ["Ga", 0.739, 0.9798, 0.6754], ["Ga", 0.305, 0.3417, 0.7598], ["O", 0.6548, 0.3496, 0.8073], ["Ga", 0.1797, 0.9747, 0.7231], ["O", 0.6202, 0.6312, 0.6595], ["O", 0.6555, 0.8385, 0.8434], ["O", 0.3591, 0.4039, 0.5026], ["O", 0.0363, 0.8944, 0.3153], ["O", 0.3884, 0.5481, 0.6135], ["O", 0.1916, 0.312, 0.8822], ["O", 0.1077, 0.9091, 0.4297], ["Ga", 0.6558, 0.3456, 0.3026], ["Ga", 0.2528, 0.8926, 0.4355], ["Ga", 0.4752, 0.8414, 0.6132], ["O", 0.1896, 0.5835, 0.8604], ["O", 0.7196, 0.1296, 0.8265], ["Ga", 0.2446, 0.138, 0.6133], ["O", 0.1989, 0.546, 0.5026], ["Ga", 0.2678, 0.7129, 0.5384], ["O", 0.2702, 0.8869, 0.8684], ["O", 0.1507, 0.1849, 0.7694], ["O", 0.8937, 0.9909, 0.6952], ["O", 0.2379, 0.1792, 0.3429], ["O", 0.7656, 0.3043, 0.2617], ["Ga", 0.8161, 0.8919, 0.4271], ["O", 0.1917, 0.508, 0.6908], ["Ga", 0.589, 0.9111, 0.3519], ["Ga", 0.1764, 0.0454, 0.2937], ["O", 0.9791, 0.4063, 0.7919], ["Ga", 0.9771, 0.911, 0.6604], ["O", 0.7535, 0.28, 0.735], ["O", 0.8978, 0.7255, 0.5136], ["O", 0.6885, 0.6071, 0.8379], ["Ga", 0.0139, 0.696, 0.7386], ["Ga", 0.5533, 0.7453, 0.4977], ["O", 0.6894, 0.846, 0.3776], ["Ga", 0.4345, 0.0449, 0.6755], ["O", 0.1003, 0.2937, 0.4057], ["O", 0.573, 0.992, 0.4184], ["O", 0.5346, 0.4108, 0.8968], ["O", 0.8573, 0.5817, 0.7633], ["O", 0.2438, 0.6016, 0.3708], ["O", 0.0919, 0.6646, 0.6853], ["O", 0.4849, 0.0828, 0.7462], ["O", 0.4317, 0.7427, 0.6774], ["O", 0.6768, 0.272, 0.5952], ["O", 0.3276, 0.8592, 0.5909], ["O", 0.3625, 0.2855, 0.8153], ["Ga", 0.7115, 0.583, 0.3791], ["Ga", 0.2037, 0.2515, 0.5222], ["Ga", 0.2813, 0.6263, 0.4406], ["Ga", 0.7588, 0.5958, 0.4855], ["O", 0.2409, 0.7431, 0.2722], ["O", 0.8479, 0.8195, 0.6126], ["O", 0.3792, 0.0638, 0.4165], ["O", 0.785, 0.8287, 0.2723], ["O", 0.5373, 0.0356, 0.5379], ["O", 0.3558, 0.4168, 0.6966], ["O", 0.027, 0.672, 0.3814], ["O", 0.8008, 0.5182, 0.4304], ["Ga", 0.734, 0.4232, 0.7435], ["Ga", 0.3736, 0.1915, 0.4512], ["O", 0.5046, 0.6642, 0.7591], ["O", 0.05, 0.0775, 0.2626], ["O", 0.2723, 0.9136, 0.6905], ["Ga", 0.4848, 0.8048, 0.7454], ["O", 0.7094, 0.0103, 0.3019], ["O", 0.3652, 0.4537, 0.3675], ["Ga", 0.4017, 0.3304, 0.3419], ["O", 0.5976, 0.6471, 0.5451], ["O", 0.9176, 0.4121, 0.5306], ["O", 0.4245, 0.1941, 0.5204], ["O", 0.6605, 0.2392, 0.4772], ["O", 0.2058, 0.1587, 0.4576], ["O", 0.7329, 0.4539, 0.5257], ["Ga", 0.6784, 0.7468, 0.6032], ["O", 0.6228, 0.5738, 0.4456], ["Ga", 0.0023, 0.807, 0.3782], ["O", 0.8315, 0.1371, 0.4419], ["Ga", 0.7258, 0.9824, 0.8082], ["O", 0.4967, 0.3111, 0.2929], ["O", 0.4874, 0.9829, 0.3223], ["O", 0.0095, 0.5208, 0.3112], ["O", 0.1415, 0.0647, 0.6731], ["O", 0.1042, 0.7377, 0.8009], ["Ga", 0.327, 0.911, 0.2986], ["Ga", 0.7318, 0.1626, 0.306], ["Ga", 0.4467, 0.4831, 0.4357], ["O", 0.2485, 0.8419, 0.3636], ["O", 0.7051, 0.8764, 0.4842], ["Ga", 0.0055, 0.4817, 0.8625], ["O", 0.8172, 0.5674, 0.6188], ["Ga", 0.1801, 0.7949, 0.6338], ["Ga", 0.1531, 0.67, 0.3381], ["O", 0.0115, 0.8453, 0.7235], ["Ga", 0.1023, 0.9841, 0.4933], ["Ga", 0.6686, 0.1145, 0.5912], ["O", 0.9211, 0.3991, 0.4168], ["O", 0.5394, 0.4066, 0.5868], ["Ga", 0.943, 0.2647, 0.3972], ["O", 0.4366, 0.6352, 0.4483], ["O", 0.2375, 0.0095, 0.7901], ["O", 0.6118, 0.4019, 0.6999], ["O", 0.6007, 0.5828, 0.3317], ["O", 0.9024, 0.5395, 0.8772], ["Ga", 0.5865, 0.3007, 0.5405], ["O", 0.0528, 0.2525, 0.5169], ["Ga", 0.2397, 0.4125, 0.6384], ["O", 0.4592, 0.3346, 0.4128], ["O", 0.1219, 0.034, 0.8775], ["Ga", 0.8999, 0.1021, 0.502], ["O", 0.3772, 0.1055, 0.6184], ["O", 0.2907, 0.0166, 0.2642], ["Ga", 0.8274, 0.4292, 0.5876], ["O", 0.7696, 0.1021, 0.539], ["O", 0.2416, 0.4398, 0.7892], ["O", 0.6512, 0.9422, 0.7399], ["Ga", 0.6266, 0.1872, 0.789], ["Ga", 0.9942, 0.1225, 0.74], ["Ga", 0.3798, 0.9956, 0.8093], ["O", 0.9005, 0.2493, 0.327], ["O", 0.4423, 0.5589, 0.8668], ["Ga", 0.0875, 0.532, 0.6424], ["Ga", 0.9025, 0.5085, 0.37], ["O", 0.9134, 0.4213, 0.6496], ["Ga", 0.3825, 0.0234, 0.5504], ["Ga", 0.9143, 0.9529, 0.306], ["Ga", 0.2416, 0.7421, 0.8326], ["O", 0.1076, 0.4108, 0.6018], ["O", 0.4413, 0.7554, 0.548], ["O", 0.79, 0.1344, 0.6462], ["O", 0.7686, 0.4989, 0.3311], ["O", 0.9497, 0.989, 0.4806], ["Ga", 0.1966, 0.1768, 0.8424], ["O", 0.9016, 0.097, 0.8027], ["Ga", 0.5178, 0.0865, 0.3815], ["O", 0.1397, 0.0841, 0.5549], ["O", 0.2408, 0.9496, 0.5085], ["O", 0.0005, 0.2675, 0.7143], ["O", 0.4928, 0.1372, 0.8463], ["O", 0.3015, 0.5462, 0.2632], ["Ga", 0.8418, 0.6186, 0.8365], ["Ga", 0.3663, 0.5848, 0.3297], ["O", 0.0622, 0.8406, 0.6152], ["Ga", 0.652, 0.7442, 0.3158], ["Ga", 0.4529, 0.4843, 0.5633], ["O", 0.6516, 0.2254, 0.3529], ["O", 0.9787, 0.3263, 0.8865], ["O", 0.9512, 0.7938, 0.8512], ["H", 0.2209, 0.4682, 0.2619], ["H", 0.0616, 0.1616, 0.2588], ["H", 0.0853, 0.3825, 0.2083], ["H", 0.2799, 0.6955, 0.2587], ["H", 0.912, 0.8359, 0.8685], ["H", 0.465, 0.4971, 0.8826], ["H", 0.6114, 0.4862, 0.8841], ["H", 0.1061, 0.2917, 0.8935]]}, "definitions": "The barrier for holes is the channel's valence edge less the insulator's, and that for electrons is the insulator's conduction edge less the channel's. By our own rule, the glass's valence edge passes over one filled level for every 20 anions, which in oxides usually puts it 0.2 to 0.7 eV under the highest, and with nitrogen can put it further. Its conduction edge passes over up to as many empty levels that are spread over fewer than ten atoms.", "run_times": ["r²SCAN and HSE06 on the channel in our DFT code, 2 runs (3 to 12 atoms): 17 to 235 s each on 16 vCPUs (AMD EPYC, Intel Xeon).", "melt, quench and vibrations of the glass with PET-MAD, 6 runs (125 atoms): 2,142 to 2,286 s each on 4 vCPUs (AMD EPYC).", "r²SCAN relaxation of the glass in our DFT code, 6 runs (125 atoms): 135 to 645 s each on 16 vCPUs (AMD EPYC, Intel Xeon).", "levels of the glass in our DFT code, once with HSE06 and twice with dielectric-dependent PBE0, 6 runs (125 atoms): 434 to 827 s each on 16 vCPUs (AMD EPYC).", "melt and quench of the film with PET-MAD, 16 runs (182 atoms): 2,116 to 4,493 s each on 4 vCPUs (AMD EPYC).", "relaxation of the sheet on the film with PET-MAD and D3, 16 runs (218 atoms): 490 to 1,117 s each on 4 vCPUs (AMD EPYC).", "r²SCAN+rVV10 relaxation of the stack in our DFT code, 15 runs (218 atoms): 106 to 321 s each on 16 vCPUs (AMD EPYC, Intel Xeon).", "r²SCAN+rVV10 relaxation of the stack in our DFT code, with no result as it stopped with an error, 2 runs: 281 to 471 s each on 16 vCPUs (AMD EPYC, Intel Xeon)."]}